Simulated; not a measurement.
{"material": "amorphous Al₂SiO₅", "defect": "interstitial K", "method": "These results are calculated by density functional theory, in the hybrid HSE06 unless a key names another functional. The film is modelled by 6 periodic cells, with no surface, which were chosen from 8 for a low energy, a wide gap and few dangling bonds. First the learned potential PET-MAD-S 1.6 quenched them from the melt at about 70 K/ps, with springs to keep hot anions from pairing. r²SCAN then aged each by keeping whichever of over 100 local disturbances lowered it, and r²SCAN+rVV10 relaxed it to zero stress. Plain r²SCAN then relaxed its atoms once more. Each site is a random hollow of a cell. The film only relaxes about the defect, and isn't melted or annealed with it, so an impurity that was there during growth may be bonded otherwise. The search can move the defect by a bond or more, and to another place at each charge. Our plane-wave PAW DFT code relaxed each charge at fixed volume and spin, first in r²SCAN (500 eV) from distorted starts and from the neighbouring charges' structures, and then in HSE06 (450 eV) from the best of those, at the k-point (¼, ¼, ¼), with Γ too for the band edges. Spin–orbit coupling and zero-point motion are left out. Charged cells have Kumagai and Oba's correction, and vertical levels that of Gake et al., both in our own code, with the film's dielectric constants from perturbation theory in r²SCAN, at Γ in one to three of its cells.", "known_error": "In our tests, mostly on vacancies, H and main-group guests in oxides and nitrides, a site's thermodynamic level in HSE06 moved by 0.05 eV in VASP at the same structures (root mean square), by 0.2 in a cell four times as large, and by 0.2 with 60% more starts, which moved a mean of six sites by 0.1. Most hardly moved, and a few by 1 eV or more. Those starts moved HSE06's vertical levels by 0.4 eV, and formation energies in both HSE06 and r²SCAN by 0.2, apart from two sites in Si₃N₄. Where we compared them, HSE06's gaps of such cells lay from about 1.5 eV under measured ones (SiO₂ and AlN) to about 1 over (Nb₂O₅), so whether a level near an edge is in a real film's gap isn't settled.", "check_against_measurements": "In HSE06, eleven vertical levels in amorphous oxides were 0.9 eV from measured absorption, photoemission and detrapping energies (root mean square), which misses our bar of 0.6, though an absorption also has the attraction that these leave out. The error in a change was 1.2 eV, against 2.1 for predicting none. HSE06's thermodynamic levels in two silicate glasses failed against redox potentials in melts: under 80% of pairs were in order, and changes were worse than predicting none. A melt compensates each charge and these cells don't, and the errors follow the defect's charge, by about 1 eV for each unit.", "warnings": ["Some of these results are doubtful; see the notes after them."], "definitions": "A level is the Fermi level at which two relaxed charges are equal in energy, whatever barrier lies between them. A vertical level keeps the atoms of its first charge, and has no attraction between electron and hole. Each method's edges are its own highest filled and lowest empty levels of the same cell with nothing added. They can be tail states, and they and the film's own traps can lie on the miscoordinated atoms that a fast quench leaves. U is the level at which a charge gains an electron less that at which it loses one. It is given only at sites where every carrier is on or beside the defect, and the spin on the K changes in both steps with no bond between anions made or broken, so its mean needn't be the difference of the mean levels. A carrier counts as spread if under about half of it lies in a sphere of 15 atoms' volume. So small a cell can't hold a shallow, hydrogen-like state. A state with no unpaired electron is spin-restricted. Each method has its own state of each charge, which is the lowest that it found, except that one with a spread carrier has to be 0.7 eV lower to count, and one with a carrier trapped elsewhere 0.5 eV. Charges that weren't tried can be lower, as the film itself can trap further carriers. A bond is any contact within 0.45 Å of the covalent radii's sum that no third atom bridges at over 80°. Formation energies have the Fermi level at the method's own valence edge, and exchange atoms with bcc K. They leave out what the glass itself gained, where undoing the defect shows a gain. If the K held all the change, its formal valence would be the charge. An atom's spin or share is that in its Voronoi cell.", "charges_tried": ["+1", "0"], "site": "4 of 6", "place_angstrom": [6.45, 4.56, 6.85], "the_host_cells_atoms_by_number_of_bonds_in_r2scan": {"Al": {"4": 18, "5": 10}, "O": {"2": 32, "3": 38}, "Si": {"4": 14}}, "structure_before_relaxing_made_from_the_r2scan_host": {"lattice_angstrom": [[10.926, -0.213, -0.21], [-0.213, 11.129, -0.059], [-0.21, -0.06, 11.373]], "positions_angstrom": {"Al1": [10.0, 1.47, 10.23], "Al2": [3.69, 10.87, 7.32], "Al3": [9.95, 1.62, 2.02], "Al4": [9.82, 5.96, 1.42], "Al5": [5.88, 5.99, 9.34], "Al6": [1.77, 3.12, 2.97], "Al7": [2.98, 7.51, 5.76], "Al8": [1.18, 3.18, 8.48], "Al9": [6.6, 6.09, 1.2], "Al10": [0.77, 9.32, 4.86], "Al11": [3.62, 2.87, 5.67], "Al12": [2.98, 0.71, 4.6], "Al13": [1.22, 1.07, 0.78], "Al14": [10.4, 7.32, 9.22], "Al15": [5.35, 3.77, 0.96], "Al16": [4.93, 5.33, 3.99], "Al17": [-0.33, 4.64, 10.4], "Al18": [6.81, 1.08, 1.18], "Al19": [8.68, 5.69, 7.91], "Al20": [7.74, 8.17, 2.34], "Al21": [1.74, 6.27, 3.67], "Al22": [2.37, 0.58, 9.77], "Al23": [8.44, 3.48, 0.31], "Al24": [7.26, 8.4, 8.08], "Al25": [7.61, 3.24, 8.7], "Al26": [5.52, 8.25, 11.41], "Al27": [3.51, 3.66, 9.93], "Al28": [5.66, 2.2, 3.63], "O29": [5.34, 9.38, 4.23], "O30": [8.39, 2.62, 10.13], "O31": [2.82, 9.08, 6.75], "O32": [9.15, 1.38, 6.06], "O33": [2.52, 2.31, 9.28], "O34": [1.54, 7.72, 4.74], "O35": [0.38, 2.98, 6.96], "O36": [2.25, 2.08, 1.72], "O37": [2.45, 2.41, 4.42], "O38": [8.39, 6.2, 6.28], "O39": [10.24, 5.56, 8.85], "O40": [7.21, 1.9, 4.26], "O41": [5.42, 5.12, 2.27], "O42": [2.62, 6.77, 0.73], "O43": [5.22, 10.34, 6.67], "O44": [9.47, 3.7, 5.05], "O45": [3.12, 6.6, 7.2], "O46": [8.81, 3.63, 7.47], "O47": [6.91, 8.36, 6.22], "O48": [1.99, 10.75, 8.23], "O49": [2.98, 0.13, 0.08], "O50": [5.92, 7.44, 8.49], "O51": [1.88, 10.49, 4.3], "O52": [1.28, 4.69, 0.01], "O53": [6.09, 6.08, 5.01], "O54": [2.08, 4.69, 8.91], "O55": [3.59, 1.15, 6.25], "O56": [0.25, 9.55, 6.5], "O57": [8.29, 6.78, 1.36], "O58": [5.67, 6.51, 10.99], "O59": [0.54, 6.9, 2.2], "O60": [9.47, 4.91, 2.76], "O61": [1.68, 9.13, 0.89], "O62": [0.85, 8.37, 8.78], "O63": [3.99, 8.98, 11.11], "O64": [0.04, 0.26, 2.01], "O65": [6.2, 10.88, 2.12], "O66": [6.89, 9.19, 10.92], "O67": [9.0, 0.02, 10.45], "O68": [-0.01, 2.99, 3.23], "O69": [3.73, 9.89, 2.17], "O70": [4.34, 0.44, 9.05], "O71": [3.47, 6.31, 4.38], "O72": [5.65, 2.29, 1.85], "O73": [9.34, 0.54, 3.49], "O74": [4.63, 0.71, 3.82], "O75": [8.29, 2.04, 1.42], "O76": [6.45, 0.58, 10.73], "O77": [9.64, 4.75, 0.12], "O78": [10.66, 2.08, 0.48], "O79": [7.29, 4.99, 8.88], "O80": [7.94, 7.64, 3.97], "O81": [6.95, 4.37, 0.49], "O82": [-0.22, 7.35, 11.19], "O83": [8.76, 7.52, 8.55], "O84": [-0.18, 3.1, 9.56], "O85": [0.68, 0.74, 10.4], "O86": [4.88, 2.62, 10.56], "O87": [8.56, 9.61, 1.85], "O88": [3.31, 4.0, 6.83], "O89": [7.45, 10.6, 5.13], "O90": [3.81, 4.4, 0.23], "O91": [4.84, 3.52, 4.49], "O92": [6.32, 2.11, 8.43], "O93": [10.36, 9.16, 3.6], "O94": [4.47, 4.92, 8.95], "O95": [2.35, 4.79, 2.47], "O96": [0.8, 5.05, 4.48], "O97": [7.27, 10.08, 8.53], "O98": [6.11, 7.85, 1.74], "Si99": [10.36, 4.15, 3.81], "Si100": [7.41, 10.44, 10.08], "Si101": [6.18, 9.73, 5.6], "Si102": [4.96, 10.42, 3.03], "Si103": [5.49, 1.43, 9.61], "Si104": [7.39, 6.96, 5.29], "Si105": [1.37, 9.35, 7.61], "Si106": [8.31, 0.87, 4.78], "Si107": [9.75, 2.86, 6.38], "Si108": [3.23, 5.19, 7.86], "Si109": [9.76, 10.24, 2.66], "Si110": [2.5, 5.15, 0.87], "Si111": [3.16, 9.81, 0.66], "Si112": [1.21, 7.61, 0.85], "K113": [6.45, 4.56, 6.85]}}, "gap_in_hse06_ev": 5.76, "gap_in_r2scan_ev": 4.61, "levels": [{"charges": "+1/0", "above_valence_edge_in_hse06_ev": 5.22, "below_conduction_edge_in_hse06_ev": 0.54, "above_valence_edge_in_r2scan_ev": 4.25, "notes_on_hse06": ["Here a carrier lies mainly on the film's atoms beyond the defect's first neighbours at charge 0, in a trap that the film has anyway or that the defect made."]}], "states_in_hse06": [{"charge": "+1", "unpaired_electrons": 0, "lowest_of_the_charges_tried_at_fermi_levels": "below 5.22 eV", "formation_energy_in_r2scan_ev": -4.25, "correction_included_in_hse06_ev": 0.37, "bonds_of_the_added_K": "O at 2.61, O at 2.64, O at 2.66, O at 2.75, O at 2.76, O at 2.89, O at 2.89, O at 3.05, O at 3.11 Å", "unpaired_electrons_tried_in_either_method": [0], "starts": {"HSE06": 2, "r²SCAN": 7}, "largest_force_ev_per_angstrom": 0.025, "relaxed_positions_of_atoms_that_moved_over_0.15_angstrom": {"Al6": [1.62, 3.27, 3.13], "Al12": [2.64, 0.89, 3.73], "Al13": [1.23, 0.93, 0.86], "Al16": [4.81, 5.33, 3.87], "Al25": [7.73, 3.21, 8.84], "O30": [8.5, 2.64, 10.25], "O31": [2.75, 9.06, 6.62], "O36": [2.11, 1.75, 2.21], "O37": [2.31, 2.47, 4.52], "O38": [8.17, 6.09, 6.31], "O43": [5.2, 10.24, 6.81], "O44": [9.55, 3.82, 5.19], "O51": [1.78, 10.59, 4.2], "O52": [1.37, 4.74, -0.2], "O54": [2.18, 4.56, 8.67], "O55": [3.82, 1.29, 6.43], "O68": [-0.17, 2.96, 3.27], "O71": [3.38, 6.35, 4.25], "O74": [4.48, 0.77, 3.69], "O78": [10.81, 2.03, 0.56], "O88": [3.76, 4.13, 6.6], "O91": [4.76, 3.5, 4.3], "O95": [2.33, 4.71, 2.32], "O96": [0.87, 4.91, 4.26], "Si108": [3.35, 5.17, 7.71], "K113": [6.59, 3.83, 6.16]}}, {"charge": "0", "unpaired_electrons": 1, "carriers": "some trapped elsewhere in the film", "lowest_of_the_charges_tried_at_fermi_levels": "above 5.22 eV", "formation_energy_in_r2scan_ev": 0.0, "bonds_of_the_added_K": "O at 2.60, O at 2.61, O at 2.67, O at 2.74, O at 2.79, O at 2.83, O at 2.88, O at 3.03, O at 3.09 Å", "atoms_with_most_spin": [{"atom": "Al7", "spin": 0.62, "from_the_added_atom_angstrom": 5.3, "bonds": "O at 1.75, O at 1.82, O at 1.85 Å"}], "unpaired_electrons_tried_in_either_method": [1], "starts": {"HSE06": 2, "r²SCAN": 24}, "largest_force_ev_per_angstrom": 0.04, "relaxed_positions_of_atoms_that_moved_over_0.15_angstrom": {"Al2": [3.61, 11.06, 7.26], "Al6": [1.61, 3.07, 2.99], "Al7": [3.19, 7.92, 6.0], "Al8": [1.2, 3.0, 8.46], "Al10": [0.81, 9.41, 5.0], "Al12": [2.72, 0.84, 3.84], "Al13": [1.17, 0.81, 0.91], "Al15": [5.42, 3.78, 0.78], "Al16": [4.83, 5.3, 3.76], "Al21": [1.67, 6.47, 3.83], "Al23": [8.56, 3.5, 0.42], "Al25": [7.72, 3.23, 8.84], "Al27": [3.5, 3.74, 9.8], "Al28": [5.63, 2.15, 3.44], "O29": [5.45, 9.46, 4.12], "O30": [8.51, 2.63, 10.25], "O31": [2.74, 9.34, 7.05], "O33": [2.49, 2.32, 9.48], "O34": [1.68, 7.84, 4.93], "O36": [2.09, 1.49, 2.26], "O38": [8.12, 6.11, 6.35], "O41": [5.5, 5.06, 2.12], "O45": [2.96, 6.71, 7.25], "O48": [1.77, 11.06, 8.26], "O51": [1.88, 10.63, 4.5], "O52": [1.52, 4.84, -0.53], "O53": [5.99, 6.02, 4.85], "O54": [2.2, 4.45, 8.45], "O55": [3.74, 1.46, 6.47], "O62": [0.75, 8.61, 8.95], "O64": [-0.12, 0.1, 2.01], "O68": [-0.14, 2.9, 3.35], "O71": [3.32, 6.07, 3.79], "O72": [5.67, 2.29, 1.68], "O74": [4.55, 0.74, 3.67], "O77": [9.84, 4.7, 0.16], "O78": [10.81, 2.02, 0.62], "O85": [0.68, 0.65, 10.54], "O86": [4.94, 2.71, 10.43], "O87": [8.48, 9.51, 1.99], "O88": [3.85, 4.36, 6.41], "O90": [3.88, 4.47, 0.1], "O91": [4.83, 3.47, 4.24], "O95": [2.1, 4.36, 2.01], "O96": [0.76, 5.07, 4.31], "Si104": [7.24, 6.93, 5.28], "Si105": [1.24, 9.58, 7.77], "Si108": [3.34, 5.25, 7.62], "Si109": [9.69, 10.14, 2.77], "Si110": [2.49, 5.11, 0.68], "K113": [6.62, 3.83, 6.11]}}], "notes_on_the_results": {"warnings": ["HSE06 often shares a hole between two O in silica, as at five of our six sites of Al there, where spin resonance finds it on one."]}}